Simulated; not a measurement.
{"formula": "Cs4CeAc3Se8", "space_group": "R-3m", "property": "Bader charges", "method": {"name": "r²SCAN+rVV10, with Bader's analysis of the density", "program": "our DFT code", "known_error": "In our tests on over 100 crystals, our DFT code's and VASP's mean charges of an element differed by 0.01 e in the median, and by about 0.3 e at most, in perchlorates, where our DFT code's match a calculation with all the electrons."}, "notes": ["A Bader charge is not an oxidation state: in a salt it's usually smaller, and in an alloy it also counts how the atoms share the space.", "Our own script averages the atoms' charges, and gives any maximum of the density on a bond between two like atoms of a non-metal or metalloid to those atoms.", "The values leave out spin–orbit coupling.", "The remaining notes are on the crystal's structure and ground state.", "r²SCAN leaves the 4f electron of trivalent Ce at the Fermi level, which can make an insulator a metal. A partly filled 4f shell has several states in r²SCAN, and a calculation can end in one that is up to 0.1 eV per atom above the lowest.", "r²SCAN+rVV10 can choose the wrong magnetic order, or give one to a crystal that really has none."], "caution": "The crystal's structure or ground state is in some doubt; see the notes after the results.", "values": {"mean_charges_e": {"Cs": 0.78, "Ce": 1.84, "Ac": 2.0, "Se": -1.37}, "mean_basin_volumes_Å3": {"Cs": 39.9, "Ce": 22.3, "Ac": 26.3, "Se": 42.1}}, "structure": {"cell": {"a": 9.101, "c": 25.023}, "sites": [["Cs", "3a", 0, 0, 0], ["Cs", "9e", 0.5, 0, 0], ["Ce", "3b", 0, 0, 0.5], ["Ac", "9d", 0.5, 0, 0.5], ["Se", "6c", 0, 0, 0.2335], ["Se", "18h", 0.1622, 0.8378, 0.5653]], "relaxed_in": "r²SCAN+rVV10", "starting_structure": "a calculated one from the Alexandria database"}, "ground_state": {"method": "r²SCAN+rVV10", "program": "our DFT code", "energy_above_hull_meV_per_atom": 4, "magnetic_order": "ferromagnetic", "kind_of_order_is_decided_in_this_method": false}, "notes_on_the_results": {"notes": ["The remaining notes are on the crystal's structure and ground state.", "The magnetic order is undecided, since the lowest states are too close to rank with confidence. The spins lie 9.1 Å or more apart and hardly couple, so they would be paramagnetic at all but the lowest temperatures.", "Beside the open 4f shell of trivalent Ce, the gap in r²SCAN+rVV10 usually opens at the 4f levels, and one of this size was typically a third of HSE06's in our tests."]}, "run_times": {"this_property": ["Our DFT code, r²SCAN+rVV10 single point with Bader charges (16 atoms, 4×4×4 k-mesh, spin-polarised): 31 s on 16 vCPUs (AMD EPYC)."]}}